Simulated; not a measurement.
{"material": "amorphous Mg₀.₆Al₀.₄O₁.₂ on InGaP₂", "family": "amorphous insulators on silicon, germanium and other cubic channels", "design": {"channel": "InGaP2", "host": "Mg", "guest": "Al", "share": 0.4, "nitrogen": 0}, "what": "one periodic stack of amorphous Mg₀.₆Al₀.₄O₁.₂ and InGaP₂(001), with two interfaces", "formula": "Al30Ga24In24Mg45O102P40", "method": "A stack is periodic, with two abrupt interfaces on InGaP₂(001), and has no native oxide, interlayer, hydrogen or fixed charge. Both of the channel's faces end in Ga and In. The insulator has just enough extra anions to take the electrons of the faces' cut bonds. The channel is an unstrained, ordered cell of eight atoms, and not a random alloy. The insulator was melted and quenched between the faces by the learned potential PET-MAD, with every mass set to 25 u, under restraints that keep the channel whole, its back bonds free of anions, the anions apart and the film unpolarised. Then r²SCAN relaxed it for up to about eight steps at one k-point, with the channel's inner planes held, and lined up the two sides by the potentials at their atoms. The insulator's edges are medians over 6 cells of the glass alone, which PET-MAD quenched and r²SCAN relaxed. They are from PBE0 with 1/ε∞ of exact exchange, in one snapshot of PET-MAD's zero-point and 300 K vibrations. The channel's edges are HSE06's at r²SCAN's lattice, with the valence edge raised as spin–orbit coupling raises r²SCAN's. The code is our DFT code, but for the channel's lattice and spin–orbit shift and the glass's ε∞, which are VASP's.", "check_against_measurements": {"summary": "This method failed its check, against internal photoemission from one group on 12 channels and photoemission from seven groups on silicon. Between channels, a change in the insulator's conduction edge over the channel's valence edge was 0.68 eV off (root mean square), where 0.5 was allowed and predicting no change gives 0.70. A change of insulator was 0.69 eV off for electrons, against 0.64, and 0.87 for holes, against 0.92. Without silica, both were about twice as far off as predicting no change. Against internal photoemission, the conduction edges of insulators other than silica lay 0.5 eV too low on silicon, on average, and 0.5 eV too high on germanium. Barriers for holes were 0.7 eV too high on average, and Al₂O₃'s and HfO₂'s on silicon 0.9 to 2.3 eV too high. Nine of the alloy channels weren't compared, SiGe among them. The channel's gap, which the barrier for electrons subtracts, is unchecked, as are the density, the permittivity and the bonds.", "properties": {}}, "caveats": ["The potential feels no long-range field, and it sets where the ions near the interface end up, and so the interface's dipole. Melting eight pairs again in r²SCAN moved their mean barriers by up to 0.7 eV, and the standard errors leave that out.", "A stack has a gap if r²SCAN gives it over 0.3 eV at its one k-point. The others are averaged in, and the mean is unsound if they are the majority.", "By our own rule, a cell is partly crystallised if its cations' strongest Bragg peak is over half a perfect crystal's. Glassy ones have 0.15 to 0.4 of it, and some lie between.", "The hybrid's gaps of these glasses can miss those of real films by about 2 eV either way. Silica's is 9.9 eV against a measured 8.9 (Afanas'ev and Stesmans, 2000)."], "this_stack": {"electron_barrier_ev": 1.714, "hole_barrier_ev": 2.943, "r2scan_gap_at_one_k_point_ev": 2.105}, "mean_of_all_stacks": {"electron_barrier_ev": 1.667, "hole_barrier_ev": 2.991, "percent_with_a_gap": 100.0}, "partly_crystallised": false, "strongest_bragg_peak_of_the_cations": 0.172, "mean_atom_of_the_channel_faces": {"bonds_to_insulator_anions": 2.062, "bonds_to_insulator_cations": 0.5, "bonds_along_the_face": 0.0, "share_with_under_four_bonds": 0.0}, "largest_force_left_ev_angstrom": 0.3, "quench_ps": 13.8, "structure_from_learned_potential": {"lattice_angstrom": [[11.355, 0.0, 0.0], [0.0, 11.355, 0.0], [0.0, 0.0, 33.297]], "sites_fractional": [["Ga", 0.0032, 0.9878, 0.4285], ["In", 0.292, 0.292, 0.4301], ["Ga", 0.0017, 0.4942, 0.4207], ["In", 0.2968, 0.7696, 0.4376], ["Ga", 0.5018, 0.0115, 0.4244], ["In", 0.7674, 0.2718, 0.4307], ["Ga", 0.5117, 0.5145, 0.4191], ["In", 0.7824, 0.7672, 0.422], ["P", 0.1275, 0.3701, 0.3847], ["P", 0.3845, 0.1356, 0.383], ["P", 0.1305, 0.866, 0.3895], ["P", 0.3878, 0.6382, 0.3824], ["P", 0.6258, 0.3775, 0.3828], ["P", 0.8904, 0.1277, 0.3881], ["P", 0.6168, 0.8749, 0.3853], ["P", 0.8978, 0.6295, 0.3806], ["Ga", 0.0028, 0.2468, 0.3424], ["In", 0.2498, 0.0017, 0.3429], ["Ga", 0.0122, 0.7569, 0.3409], ["In", 0.2532, 0.5053, 0.3411], ["Ga", 0.5041, 0.2535, 0.3408], ["In", 0.7532, 0.0067, 0.3429], ["Ga", 0.5048, 0.7549, 0.34], ["In", 0.755, 0.5046, 0.3401], ["P", 0.1144, 0.125, 0.2984], ["P", 0.3856, 0.375, 0.2984], ["P", 0.1144, 0.625, 0.2984], ["P", 0.3856, 0.875, 0.2984], ["P", 0.6144, 0.125, 0.2984], ["P", 0.8856, 0.375, 0.2984], ["P", 0.6144, 0.625, 0.2984], ["P", 0.8856, 0.875, 0.2984], ["Ga", 0.0, 0.0, 0.2558], ["In", 0.25, 0.25, 0.2558], ["Ga", 0.0, 0.5, 0.2558], ["In", 0.25, 0.75, 0.2558], ["Ga", 0.5, 0.0, 0.2558], ["In", 0.75, 0.25, 0.2558], ["Ga", 0.5, 0.5, 0.2558], ["In", 0.75, 0.75, 0.2558], ["P", 0.1144, 0.375, 0.2131], ["P", 0.3856, 0.125, 0.2131], ["P", 0.1144, 0.875, 0.2131], ["P", 0.3856, 0.625, 0.2131], ["P", 0.6144, 0.375, 0.2131], ["P", 0.8856, 0.125, 0.2131], ["P", 0.6144, 0.875, 0.2131], ["P", 0.8856, 0.625, 0.2131], ["Ga", 0.0, 0.25, 0.1705], ["In", 0.25, 0.0, 0.1705], ["Ga", 0.0, 0.75, 0.1705], ["In", 0.25, 0.5, 0.1705], ["Ga", 0.5, 0.25, 0.1705], ["In", 0.75, 0.0, 0.1705], ["Ga", 0.5, 0.75, 0.1705], ["In", 0.75, 0.5, 0.1705], ["P", 0.1144, 0.125, 0.1279], ["P", 0.3856, 0.375, 0.1279], ["P", 0.1144, 0.625, 0.1279], ["P", 0.3856, 0.875, 0.1279], ["P", 0.6144, 0.125, 0.1279], ["P", 0.8856, 0.375, 0.1279], ["P", 0.6144, 0.625, 0.1279], ["P", 0.8856, 0.875, 0.1279], ["Ga", 0.9943, 0.0082, 0.0856], ["In", 0.2459, 0.2508, 0.0838], ["Ga", 0.0011, 0.5015, 0.0841], ["In", 0.2494, 0.7494, 0.0837], ["Ga", 0.4986, 0.9997, 0.0878], ["In", 0.7544, 0.2493, 0.0826], ["Ga", 0.4985, 0.5016, 0.088], ["In", 0.7497, 0.7536, 0.0851], ["P", 0.0994, 0.3681, 0.0382], ["P", 0.3907, 0.1202, 0.045], ["P", 0.1129, 0.889, 0.045], ["P", 0.3875, 0.6139, 0.041], ["P", 0.6131, 0.388, 0.0451], ["P", 0.8787, 0.116, 0.0365], ["P", 0.6075, 0.8785, 0.0443], ["P", 0.8918, 0.636, 0.0419], ["Ga", 0.0055, 0.2168, 0.9895], ["In", 0.2456, 0.0088, 0.0004], ["Ga", 0.9796, 0.7915, 0.0019], ["In", 0.2728, 0.4545, 0.0036], ["Ga", 0.5108, 0.246, 0.0064], ["In", 0.7092, 0.0126, 0.9942], ["Ga", 0.5129, 0.7401, 0.0022], ["In", 0.7338, 0.5292, 0.0046], ["O", 0.0468, 0.1732, 0.6774], ["O", 0.728, 0.3372, 0.5803], ["O", 0.7039, 0.803, 0.8983], ["O", 0.2723, 0.6783, 0.5896], ["Mg", 0.859, 0.432, 0.8216], ["O", 0.6048, 0.4621, 0.5234], ["Mg", 0.5205, 0.0323, 0.6554], ["Al", 0.511, 0.1353, 0.5797], ["O", 0.7734, 0.2616, 0.8058], ["O", 0.3616, 0.0723, 0.781], ["Al", 0.6554, 0.2987, 0.6833], ["Al", 0.9379, 0.6751, 0.7804], ["Mg", 0.5478, 0.2531, 0.8782], ["Mg", 0.2568, 0.0533, 0.4829], ["Mg", 0.939, 0.8985, 0.5783], ["Mg", 0.7173, 0.5726, 0.4928], ["O", 0.4622, 0.8527, 0.8862], ["O", 0.0349, 0.0403, 0.7959], ["Mg", 0.252, 0.7139, 0.9469], ["O", 0.2349, 0.8645, 0.8186], ["O", 0.0219, 0.7446, 0.5851], ["Al", 0.3112, 0.2193, 0.7753], ["Al", 0.7957, 0.1555, 0.8456], ["O", 0.8391, 0.4961, 0.5256], ["O", 0.0155, 0.6618, 0.7341], ["O", 0.815, 0.0568, 0.4994], ["Mg", 0.106, 0.3251, 0.65], ["Mg", 0.0694, 0.0187, 0.6505], ["O", 0.8164, 0.1227, 0.725], ["Mg", 0.0084, 0.7699, 0.9141], ["O", 0.1177, 0.9428, 0.7014], ["Al", 0.936, 0.9339, 0.8229], ["Al", 0.6395, 0.471, 0.8796], ["Al", 0.7967, 0.8878, 0.6544], ["Mg", 0.5766, 0.3698, 0.781], ["Al", 0.7888, 0.8977, 0.4969], ["Al", 0.7386, 0.3732, 0.5299], ["O", 0.7493, 0.7388, 0.4841], ["O", 0.4071, 0.3374, 0.7711], ["O", 0.6426, 0.1879, 0.9802], ["O", 0.8786, 0.7745, 0.6744], ["Mg", 0.5754, 0.7673, 0.4911], ["Mg", 0.7402, 0.2838, 0.9426], ["O", 0.9794, 0.3121, 0.6089], ["O", 0.1728, 0.7453, 0.6601], ["Mg", 0.5836, 0.7758, 0.6875], ["Mg", 0.442, 0.7194, 0.5966], ["O", 0.3419, 0.0251, 0.9453], ["O", 0.6554, 0.5999, 0.6805], ["O", 0.8773, 0.6646, 0.9288], ["Mg", 0.3956, 0.293, 0.6304], ["Al", 0.5167, 0.7055, 0.7799], ["O", 0.281, 0.5239, 0.9428], ["O", 0.8007, 0.4442, 0.9565], ["Mg", 0.3754, 0.4948, 0.7433], ["O", 0.3833, 0.317, 0.9768], ["O", 0.0279, 0.4617, 0.913], ["O", 0.8302, 0.5602, 0.7815], ["O", 0.7067, 0.7989, 0.6215], ["O", 0.1794, 0.2053, 0.5667], ["O", 0.6295, 0.9334, 0.4883], ["O", 0.5845, 0.7828, 0.8228], ["Al", 0.1238, 0.5548, 0.7283], ["Mg", 0.2072, 0.027, 0.8086], ["Al", 0.8806, 0.5147, 0.9189], ["O", 0.3201, 0.4585, 0.533], ["Al", 0.4532, 0.9196, 0.9352], ["Al", 0.0964, 0.3317, 0.7365], ["O", 0.5554, 0.3691, 0.6511], ["O", 0.6021, 0.1562, 0.6893], ["O", 0.4307, 0.7779, 0.6549], ["O", 0.096, 0.7696, 0.9645], ["O", 0.1503, 0.1526, 0.979], ["O", 0.2539, 0.4572, 0.8607], ["Mg", 0.9716, 0.427, 0.4972], ["Al", 0.16, 0.7714, 0.6077], ["O", 0.3248, 0.6649, 0.4862], ["O", 0.8762, 0.4146, 0.4457], ["Mg", 0.3151, 0.2869, 0.5412], ["O", 0.7938, 0.3029, 0.6601], ["Al", 0.4497, 0.9784, 0.7502], ["Mg", 0.5684, 0.4217, 0.5812], ["Al", 0.8139, 0.2558, 0.7537], ["O", 0.1607, 0.6752, 0.8954], ["Mg", 0.1252, 0.4915, 0.8192], ["Mg", 0.7042, 0.8649, 0.7862], ["O", 0.2505, 0.3804, 0.6249], ["O", 0.4649, 0.2866, 0.5727], ["Mg", 0.0675, 0.0827, 0.7314], ["O", 0.5471, 0.5965, 0.8792], ["Al", 0.0056, 0.2955, 0.8954], ["O", 0.0794, 0.5302, 0.4672], ["O", 0.5363, 0.5452, 0.7723], ["O", 0.966, 0.2835, 0.7596], ["O", 0.7905, 0.8743, 0.5501], ["O", 0.6483, 0.6787, 0.9745], ["O", 0.4138, 0.9835, 0.6998], ["Al", 0.8379, 0.3768, 0.6157], ["O", 0.4142, 0.5254, 0.6885], ["O", 0.2571, 0.6336, 0.7312], ["Mg", 0.2538, 0.5054, 0.5858], ["O", 0.6869, 0.1563, 0.8836], ["O", 0.6931, 0.347, 0.7347], ["Mg", 0.1279, 0.7649, 0.8465], ["O", 0.5397, 0.1151, 0.5267], ["Al", 0.6571, 0.8762, 0.5781], ["O", 0.8897, 0.8896, 0.4523], ["O", 0.794, 0.0003, 0.8352], ["O", 0.3903, 0.9331, 0.4597], ["O", 0.1892, 0.2093, 0.7429], ["O", 0.0883, 0.4719, 0.554], ["O", 0.8802, 0.8206, 0.7896], ["O", 0.1864, 0.9401, 0.6137], ["O", 0.4338, 0.4034, 0.4523], ["O", 0.9267, 0.2511, 0.942], ["Mg", 0.6956, 0.5797, 0.7406], ["O", 0.5933, 0.3772, 0.9188], ["Mg", 0.88, 0.1575, 0.6646], ["Mg", 0.2666, 0.7466, 0.7745], ["O", 0.9755, 0.2751, 0.5222], ["O", 0.7014, 0.2655, 0.4923], ["O", 0.156, 0.2606, 0.9023], ["Mg", 0.6944, 0.9786, 0.8919], ["O", 0.0917, 0.0615, 0.4666], ["O", 0.5675, 0.6106, 0.4612], ["Mg", 0.508, 0.2589, 0.4838], ["Mg", 0.7882, 0.6521, 0.6456], ["Mg", 0.9538, 0.5825, 0.5709], ["Mg", 0.977, 0.1084, 0.5106], ["Mg", 0.3159, 0.6562, 0.674], ["Mg", 0.0366, 0.7871, 0.6945], ["O", 0.0161, 0.3765, 0.8408], ["Mg", 0.4585, 0.9549, 0.5208], ["O", 0.6051, 0.0017, 0.7613], ["O", 0.4154, 0.124, 0.622], ["O", 0.6338, 0.7453, 0.7459], ["O", 0.3296, 0.2137, 0.4852], ["Al", 0.2553, 0.2975, 0.8649], ["O", 0.3835, 0.2682, 0.8927], ["O", 0.6012, 0.9647, 0.9436], ["Mg", 0.2856, 0.9007, 0.6709], ["O", 0.9359, 0.1844, 0.864], ["O", 0.8966, 0.996, 0.6363], ["O", 0.3784, 0.6638, 0.8117], ["O", 0.5324, 0.8099, 0.5511], ["Mg", 0.4461, 0.5241, 0.4994], ["O", 0.7934, 0.4778, 0.8752], ["Al", 0.5349, 0.5241, 0.6575], ["O", 0.6769, 0.9358, 0.6842], ["Al", 0.0608, 0.3115, 0.564], ["Al", 0.759, 0.7551, 0.945], ["O", 0.8574, 0.529, 0.6155], ["O", 0.1636, 0.4459, 0.7659], ["O", 0.5108, 0.564, 0.6072], ["O", 0.0893, 0.4325, 0.6962], ["O", 0.0014, 0.8659, 0.865], ["Al", 0.6661, 0.0947, 0.494], ["O", 0.3014, 0.0041, 0.5373], ["O", 0.4198, 0.8331, 0.7671], ["O", 0.6013, 0.0127, 0.5971], ["Mg", 0.1997, 0.5575, 0.5067], ["Mg", 0.4251, 0.4092, 0.9293], ["Al", 0.6777, 0.0534, 0.7187], ["O", 0.403, 0.7952, 0.9647], ["O", 0.844, 0.8588, 0.9736], ["Mg", 0.0311, 0.2168, 0.8142], ["Al", 0.1714, 0.5218, 0.9036], ["O", 0.0397, 0.0139, 0.5547], ["O", 0.0624, 0.6473, 0.8119], ["O", 0.2225, 0.2133, 0.822], ["Mg", 0.3997, 0.8367, 0.8309], ["O", 0.5894, 0.1326, 0.4475], ["Mg", 0.4402, 0.5219, 0.8341], ["Al", 0.1855, 0.042, 0.5691], ["O", 0.5652, 0.3913, 0.8402], ["Mg", 0.2778, 0.1907, 0.9395], ["Al", 0.579, 0.7482, 0.8744]]}, "structure_after_r2scan": {"lattice_angstrom": [[11.355, 0.0, 0.0], [0.0, 11.355, 0.0], [0.0, 0.0, 33.297]], "sites_fractional": [["Ga", 0.0011, 0.9807, 0.4278], ["In", 0.2801, 0.2809, 0.4308], ["Ga", 0.9945, 0.4964, 0.4255], ["In", 0.2924, 0.7598, 0.4371], ["Ga", 0.493, 0.0047, 0.4245], ["In", 0.7594, 0.2623, 0.4328], ["Ga", 0.507, 0.4987, 0.4202], ["In", 0.7773, 0.7717, 0.4184], ["P", 0.1182, 0.3709, 0.3873], ["P", 0.3786, 0.1319, 0.3827], ["P", 0.1276, 0.8588, 0.3889], ["P", 0.391, 0.6328, 0.383], ["P", 0.6236, 0.368, 0.3827], ["P", 0.8898, 0.1269, 0.3889], ["P", 0.6102, 0.8741, 0.3836], ["P", 0.8956, 0.6265, 0.3808], ["Ga", 0.0005, 0.2474, 0.3429], ["In", 0.2462, 0.9973, 0.343], ["Ga", 0.0094, 0.7537, 0.3407], ["In", 0.2498, 0.502, 0.3428], ["Ga", 0.5001, 0.2489, 0.3409], ["In", 0.7518, 0.0065, 0.3432], ["Ga", 0.5022, 0.7515, 0.3394], ["In", 0.7517, 0.5004, 0.3409], ["P", 0.1144, 0.125, 0.2984], ["P", 0.3856, 0.375, 0.2984], ["P", 0.1144, 0.625, 0.2984], ["P", 0.3856, 0.875, 0.2984], ["P", 0.6144, 0.125, 0.2984], ["P", 0.8856, 0.375, 0.2984], ["P", 0.6144, 0.625, 0.2984], ["P", 0.8856, 0.875, 0.2984], ["Ga", 0.0, 0.0, 0.2558], ["In", 0.25, 0.25, 0.2558], ["Ga", 0.0, 0.5, 0.2558], ["In", 0.25, 0.75, 0.2558], ["Ga", 0.5, 0.0, 0.2558], ["In", 0.75, 0.25, 0.2558], ["Ga", 0.5, 0.5, 0.2558], ["In", 0.75, 0.75, 0.2558], ["P", 0.1144, 0.375, 0.2131], ["P", 0.3856, 0.125, 0.2131], ["P", 0.1144, 0.875, 0.2131], ["P", 0.3856, 0.625, 0.2131], ["P", 0.6144, 0.375, 0.2131], ["P", 0.8856, 0.125, 0.2131], ["P", 0.6144, 0.875, 0.2131], ["P", 0.8856, 0.625, 0.2131], ["Ga", 0.0, 0.25, 0.1705], ["In", 0.25, 0.0, 0.1705], ["Ga", 0.0, 0.75, 0.1705], ["In", 0.25, 0.5, 0.1705], ["Ga", 0.5, 0.25, 0.1705], ["In", 0.75, 0.0, 0.1705], ["Ga", 0.5, 0.75, 0.1705], ["In", 0.75, 0.5, 0.1705], ["P", 0.1144, 0.125, 0.1279], ["P", 0.3856, 0.375, 0.1279], ["P", 0.1144, 0.625, 0.1279], ["P", 0.3856, 0.875, 0.1279], ["P", 0.6144, 0.125, 0.1279], ["P", 0.8856, 0.375, 0.1279], ["P", 0.6144, 0.625, 0.1279], ["P", 0.8856, 0.875, 0.1279], ["Ga", 0.9933, 0.0077, 0.085], ["In", 0.2438, 0.2514, 0.0836], ["Ga", 0.0009, 0.5005, 0.0836], ["In", 0.2485, 0.7487, 0.0837], ["Ga", 0.4981, 0.999, 0.0874], ["In", 0.7536, 0.2479, 0.0823], ["Ga", 0.4978, 0.5008, 0.0876], ["In", 0.7486, 0.7534, 0.0848], ["P", 0.0934, 0.3629, 0.0377], ["P", 0.3849, 0.1162, 0.045], ["P", 0.1069, 0.8829, 0.0443], ["P", 0.3813, 0.6087, 0.0409], ["P", 0.6086, 0.3824, 0.0446], ["P", 0.8717, 0.1095, 0.0359], ["P", 0.601, 0.8726, 0.0437], ["P", 0.888, 0.6326, 0.0414], ["Ga", 0.9954, 0.2083, 0.9877], ["In", 0.239, 0.0033, 0.0005], ["Ga", 0.971, 0.7871, 0.0004], ["In", 0.2669, 0.4474, 0.0027], ["Ga", 0.5037, 0.2406, 0.0056], ["In", 0.7004, 0.0031, 0.9925], ["Ga", 0.504, 0.7331, 0.0014], ["In", 0.7289, 0.5246, 0.0045], ["O", 0.0236, 0.1423, 0.6756], ["O", 0.697, 0.3195, 0.5805], ["O", 0.6885, 0.7858, 0.8968], ["O", 0.2329, 0.6543, 0.5773], ["Mg", 0.8387, 0.4119, 0.8199], ["O", 0.5476, 0.3961, 0.524], ["Mg", 0.5187, 0.0147, 0.6524], ["Al", 0.4411, 0.0792, 0.5749], ["O", 0.7496, 0.2426, 0.8045], ["O", 0.3374, 0.0486, 0.7737], ["Al", 0.6258, 0.2783, 0.683], ["Al", 0.9102, 0.6515, 0.7797], ["Mg", 0.5295, 0.2378, 0.8773], ["Mg", 0.2523, 0.043, 0.485], ["Mg", 0.9167, 0.8796, 0.5756], ["Mg", 0.7515, 0.5489, 0.4751], ["O", 0.4499, 0.84, 0.8848], ["O", 0.0107, 0.0203, 0.7948], ["Mg", 0.2391, 0.703, 0.9452], ["O", 0.2131, 0.8453, 0.818], ["O", 0.9889, 0.723, 0.5823], ["Al", 0.2889, 0.1968, 0.7727], ["Al", 0.7723, 0.1357, 0.8437], ["O", 0.8048, 0.4781, 0.5254], ["O", 0.9877, 0.6345, 0.734], ["O", 0.8014, 0.0377, 0.5014], ["Mg", 0.074, 0.2979, 0.6506], ["Mg", 0.0465, 0.9835, 0.6517], ["O", 0.7961, 0.1059, 0.7241], ["Mg", 0.9937, 0.7603, 0.9133], ["O", 0.0783, 0.9106, 0.7027], ["Al", 0.9123, 0.913, 0.8213], ["Al", 0.6231, 0.455, 0.8783], ["Al", 0.7778, 0.8605, 0.6525], ["Mg", 0.5527, 0.3519, 0.7797], ["Al", 0.7774, 0.8812, 0.4959], ["Al", 0.7, 0.361, 0.5304], ["O", 0.7567, 0.7215, 0.4794], ["O", 0.3849, 0.3147, 0.7686], ["O", 0.6346, 0.1779, 0.9801], ["O", 0.8503, 0.744, 0.6736], ["Mg", 0.5865, 0.7288, 0.4937], ["Mg", 0.7279, 0.2771, 0.9432], ["O", 0.9452, 0.2763, 0.6092], ["O", 0.1321, 0.6931, 0.6546], ["Mg", 0.5447, 0.7694, 0.685], ["Mg", 0.409, 0.6838, 0.59], ["O", 0.3308, 0.0136, 0.9444], ["O", 0.6192, 0.5712, 0.6777], ["O", 0.8648, 0.6525, 0.928], ["Mg", 0.3541, 0.2459, 0.6321], ["Al", 0.4936, 0.6852, 0.7786], ["O", 0.2674, 0.5122, 0.9412], ["O", 0.7879, 0.4358, 0.956], ["Mg", 0.3477, 0.4739, 0.7424], ["O", 0.3758, 0.3109, 0.9765], ["O", 0.0132, 0.448, 0.9109], ["O", 0.8002, 0.5392, 0.7804], ["O", 0.6792, 0.775, 0.6212], ["O", 0.1528, 0.1772, 0.567], ["O", 0.6182, 0.9074, 0.4852], ["O", 0.5661, 0.7583, 0.8213], ["Al", 0.0995, 0.5339, 0.7265], ["Mg", 0.1847, 0.0059, 0.8052], ["Al", 0.8669, 0.5025, 0.9173], ["O", 0.2893, 0.4409, 0.5333], ["Al", 0.4412, 0.907, 0.9341], ["Al", 0.0729, 0.3125, 0.7371], ["O", 0.5183, 0.3397, 0.651], ["O", 0.5741, 0.136, 0.6907], ["O", 0.3957, 0.7522, 0.6459], ["O", 0.0857, 0.766, 0.9627], ["O", 0.1407, 0.1443, 0.9784], ["O", 0.2338, 0.4394, 0.8594], ["Mg", 0.9564, 0.4142, 0.5027], ["Al", 0.128, 0.7397, 0.6045], ["O", 0.3194, 0.6527, 0.4855], ["O", 0.8564, 0.4241, 0.4472], ["Mg", 0.2837, 0.27, 0.5406], ["O", 0.763, 0.2761, 0.6592], ["Al", 0.4353, 0.9522, 0.7477], ["Mg", 0.5249, 0.3706, 0.5836], ["Al", 0.7899, 0.239, 0.7524], ["O", 0.1457, 0.6621, 0.8943], ["Mg", 0.1035, 0.4716, 0.8183], ["Mg", 0.6827, 0.8399, 0.7835], ["O", 0.218, 0.3458, 0.6246], ["O", 0.4174, 0.2354, 0.5767], ["Mg", 0.0357, 0.0569, 0.7303], ["O", 0.5288, 0.5794, 0.8792], ["Al", 0.9873, 0.2789, 0.8928], ["O", 0.0594, 0.5303, 0.4743], ["O", 0.5088, 0.5252, 0.7709], ["O", 0.941, 0.2689, 0.7598], ["O", 0.7644, 0.8521, 0.5491], ["O", 0.6395, 0.6708, 0.9746], ["O", 0.4262, 0.9308, 0.6959], ["Al", 0.8074, 0.352, 0.6155], ["O", 0.3785, 0.5074, 0.687], ["O", 0.229, 0.6188, 0.7309], ["Mg", 0.2232, 0.4769, 0.5877], ["O", 0.6608, 0.1338, 0.8804], ["O", 0.668, 0.329, 0.7335], ["Mg", 0.1035, 0.7442, 0.8445], ["O", 0.5235, 0.0911, 0.5252], ["Al", 0.6305, 0.8474, 0.5772], ["O", 0.883, 0.8873, 0.4507], ["O", 0.7727, 0.9807, 0.8334], ["O", 0.3748, 0.9276, 0.4592], ["O", 0.1608, 0.187, 0.7427], ["O", 0.0537, 0.4457, 0.5588], ["O", 0.8566, 0.7984, 0.7885], ["O", 0.1636, 0.9081, 0.6125], ["O", 0.4171, 0.3922, 0.45], ["O", 0.9121, 0.2394, 0.9408], ["Mg", 0.6665, 0.5585, 0.7374], ["O", 0.5796, 0.3606, 0.9176], ["Mg", 0.8595, 0.135, 0.6597], ["Mg", 0.2457, 0.7315, 0.773], ["O", 0.9658, 0.2542, 0.5201], ["O", 0.697, 0.2487, 0.4925], ["O", 0.1369, 0.2399, 0.9], ["Mg", 0.6728, 0.96, 0.8889], ["O", 0.0889, 0.0497, 0.4668], ["O", 0.5752, 0.5756, 0.4641], ["Mg", 0.4967, 0.2505, 0.4889], ["Mg", 0.7546, 0.6252, 0.6457], ["Mg", 0.9233, 0.5619, 0.5731], ["Mg", 0.967, 0.0878, 0.5096], ["Mg", 0.2857, 0.6447, 0.6747], ["Mg", 0.0102, 0.7541, 0.6925], ["O", 0.9968, 0.3542, 0.8395], ["Mg", 0.4583, 0.9247, 0.5147], ["O", 0.588, 0.9789, 0.7604], ["O", 0.3661, 0.0663, 0.6268], ["O", 0.606, 0.7248, 0.7427], ["O", 0.3167, 0.2029, 0.4859], ["Al", 0.2367, 0.2792, 0.8631], ["O", 0.3651, 0.2554, 0.8919], ["O", 0.5896, 0.9493, 0.9431], ["Mg", 0.3058, 0.9063, 0.653], ["O", 0.911, 0.1664, 0.8634], ["O", 0.877, 0.9666, 0.6321], ["O", 0.3551, 0.6452, 0.8113], ["O", 0.5166, 0.7743, 0.5475], ["Mg", 0.4229, 0.4986, 0.4998], ["O", 0.7774, 0.4606, 0.8744], ["Al", 0.497, 0.4968, 0.6554], ["O", 0.6649, 0.9241, 0.681], ["Al", 0.0342, 0.2847, 0.5657], ["Al", 0.7475, 0.7449, 0.9436], ["O", 0.8307, 0.5028, 0.617], ["O", 0.1454, 0.4269, 0.7648], ["O", 0.4667, 0.526, 0.6043], ["O", 0.0628, 0.4085, 0.696], ["O", 0.9811, 0.8488, 0.8633], ["Al", 0.654, 0.0798, 0.495], ["O", 0.3113, 0.002, 0.5445], ["O", 0.3986, 0.8133, 0.7674], ["O", 0.5537, 0.9757, 0.594], ["Mg", 0.1866, 0.5708, 0.5138], ["Mg", 0.4116, 0.3975, 0.9276], ["Al", 0.6592, 0.0349, 0.7181], ["O", 0.3918, 0.7827, 0.9635], ["O", 0.8341, 0.8508, 0.9713], ["Mg", 0.0077, 0.1944, 0.8132], ["Al", 0.1561, 0.5088, 0.9022], ["O", 0.033, 0.9784, 0.5495], ["O", 0.0312, 0.6231, 0.8129], ["O", 0.208, 0.1899, 0.8208], ["Mg", 0.3784, 0.8151, 0.8307], ["O", 0.5823, 0.1208, 0.448], ["Mg", 0.4209, 0.5054, 0.8331], ["Al", 0.1694, 0.0175, 0.5701], ["O", 0.5458, 0.3761, 0.8391], ["Mg", 0.2623, 0.1769, 0.9371], ["Al", 0.5637, 0.7304, 0.8732]]}, "definitions": "The barrier for holes is the channel's valence edge less the insulator's, and that for electrons is the insulator's conduction edge less the channel's. By our own rule, the glass's valence edge passes over one filled level for every 20 anions, which in oxides usually puts it 0.2 to 0.7 eV under the highest, and with nitrogen can put it further. Its conduction edge passes over up to as many empty levels that are spread over fewer than ten atoms.", "run_times": ["r²SCAN and HSE06 on the channel's crystal in our DFT code (8 atoms): 85 s on 16 vCPUs (Intel Xeon).", "melt, quench and vibrations of the glass with PET-MAD, 6 runs (132 atoms): 1,480 to 3,333 s each on 4 vCPUs (AMD EPYC, Intel Xeon).", "r²SCAN relaxation of the glass in our DFT code, 6 runs (132 atoms): 103 to 296 s each on 16 vCPUs (AMD EPYC).", "levels of the glass in our DFT code, once with HSE06 and twice with dielectric-dependent PBE0, 6 runs (132 atoms): 271 to 443 s each on 16 vCPUs (AMD EPYC).", "melt and quench of the insulator on the channel with PET-MAD, 10 runs (265 atoms): 565 to 5,473 s each on 16 vCPUs (AMD EPYC, Intel Xeon).", "r²SCAN relaxation of the stack in our DFT code, 10 runs (265 atoms): 177 to 570 s each on 16 vCPUs (AMD EPYC, Intel Xeon)."]}